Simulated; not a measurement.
{"formula": "Sr3Pd2", "space_group": "R-3", "property": "Bader charges", "method": {"name": "r²SCAN, with Bader's analysis of the density", "program": "our DFT code", "known_error": "In our tests on over 100 crystals, our DFT code's and VASP's mean charges of an element differed by 0.01 e in the median, and by about 0.3 e at most, in perchlorates, where our DFT code's match a calculation with all the electrons."}, "notes": ["Sites are numbered by element in the order of the structure's list, and are given only where an element's atoms differ by 0.05 e or more.", "A Bader charge is not an oxidation state: in a salt it's usually smaller, and in an alloy it also counts how the atoms share the space.", "Our own script averages the atoms' charges, and gives any maximum of the density on a bond between two like atoms of a non-metal or metalloid to those atoms.", "Electrons between the atoms, as in an electride, count as an atom's unless the density has a maximum there."], "structure": {"cell": {"a": 9.506, "c": 17.864}, "sites": [["Sr", "3a", 0, 0, 0], ["Sr", "6c", 0, 0, 0.2041], ["Sr", "18f", 0.0182, 0.2663, 0.5931], ["Pd", "18f", 0.0226, 0.6024, 0.5637]], "relaxed_in": "r²SCAN", "starting_structure": "a calculated one, made by putting other elements into a structure from the Materials Project or the Crystallography Open Database and relaxing it with the learned potential PET-OMat"}, "values": {"mean_charges_e": {"Sr": 1.18, "Pd": -1.74}, "charges_of_unlike_sites_e": {"Sr1": 1.22, "Sr2": 1.23, "Sr3": 1.15}, "mean_basin_volumes_Å3": {"Sr": 24.4, "Pd": 40.5}, "electrons_outside_the_atoms_per_formula_unit": 0.05}, "ground_state": {"method": "r²SCAN", "program": "our DFT code", "energy_above_hull_meV_per_atom": 0, "magnetic_order": "none"}, "notes_on_the_results": {"notes": ["The density has maxima away from the nuclei, whose 0.05 electrons per formula unit belong to no atom."]}, "run_times": {"this_property": ["Our DFT code, r²SCAN single point with Bader charges (15 atoms, 6×6×6 k-mesh): 19 s on 16 vCPUs (AMD EPYC)."]}}